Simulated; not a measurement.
{"material": "amorphous SiO₂/largely crystalline HfO₂ with an oxide layer of Al", "family": "dipole layers between amorphous silica and largely crystalline hafnia", "design": {"dopant": "Al", "codopant": null, "share": 50}, "added_cations_1e14_per_cm2": {"Al": 7.26}, "method": "Learned potentials made this structure. NEP89 quenched the two films, and PET-MAD relaxed them, and then, with every mass set to 25 u, melted the middle of the stack at 5000 K, held it at 3200 K for 4.5 ps, cooled it to 1400 K in 9 ps and then to 100 K, and relaxed it. r²SCAN at 500 eV (PAW, Γ point, dipole correction) then relaxed it for up to 12 steps, towards 0.12 eV/Å. Atoms tagged 0 stayed where the potentials put them, and those tagged 2 moved as one body. The undoped stacks' and crystalline oxides' values were calculated beforehand in the DFT code, with the same PAW files. A threshold shift is the vacuum step of a blank, which is the same stack with a layer of HfO₂, less this stack's.", "check_against_measurements": "This method missed its check: for six elements, differences between mean shifts were 0.32 V off, where 0.25 was allowed and predicting no change gives 0.44. That supports a large change's direction, and not its size. The other quantities are unchecked. Measured with Al alone, in other stacks: +40 mV for each 10¹⁴/cm² (Suarez-Segovia et al., IEEE Electron Device Letters), and +0.12 V for 0.56 nm of its oxide (Zheng et al., IEEE Transactions on Electron Devices, 2022).", "limits": "There is no silicon channel, gate metal or fixed charge, and the layer was put at the interface by hand. The potentials have no explicit long-range electrostatics. PET-MAD's energies favour large dipoles more than r²SCAN's do, so it probably exaggerates differences between layers. The slab's free faces can set its gap. The melt's height is fixed by an assumed volume for each oxide, which the added thickness mostly repeats.", "note": "This is one small glass. Its step scatters from glass to glass by 0.6 to 1.2 V, depending on the layer, so only the mean of many is a prediction. A state's shares are as the DFT code divides it among the atoms, and another division would give other shares.", "zero_of_the_shifts": "The blank only adds HfO₂ to HfO₂, which should shift nothing, yet its vacuum step lies 0.26 ± 0.05 V from that of the stack with no layer, for an unknown cause. So the zero of these shifts is unsure by about that much, and those from the blank were mostly more negative than the measured ones.", "threshold_shift_of_all_cells_V": {"mean": 0.183, "standard_error": 0.08, "cells": 128, "mean_from_the_stack_with_no_layer": 0.448}, "r2SCAN": {"vacuum_step_hafnia_less_silica_eV": -1.318, "slab_gap_eV": 4.163, "highest_filled_state_shares": {"Si": 0.01, "O": 0.95, "Hf": 0.03, "Al": 0.01}, "lowest_empty_state_shares": {"Si": 0.0, "O": 0.4, "Hf": 0.6, "Al": 0.0}, "threshold_shift_V": 0.052, "largest_force_left_eV_per_angstrom": 0.037, "dopants": {"Al": {"effective_coordination_number": 4.2, "oxygen_bond_angstrom": 1.784, "share_of_its_oxygens_on_Si": 0.23, "share_of_its_oxygens_on_Hf": 0.81}}, "Si_O_Si_bridges": 43, "oxygens_on_one_Si": 10, "O_O_bonds": 0}, "structure_from_the_learned_potentials": {"cell_angstrom": [10.5, 10.5, 28.0], "elements": "Si O Si O O O O O O Si O O Si O O O Si O O O Si O O O Si O O O O O Si O Si Si Si Si Si Si O O O O O Si Si O O O Si O O Si O Si Si O O Si O Si O O O O Si O O O O O Si O O O O Hf O O O O Hf O O Hf O Hf Hf O O O O O Hf O Hf O Hf O Hf Hf Hf O Hf O Hf O Hf O Hf O O Hf O O Hf O Hf O O O O O O Hf Hf Hf Hf O O O O Hf O O O O O O O O O Hf O O Al Al Al Al O O O Al O Al O O O O O Al O O O Al", "tags": "11010110011110111000000011111010111100011100100100101001100110111001000112222112122212121111211211121212221122211211221112111221122222221111221211111111111111111111", "positions_angstrom": [[5.548, 5.042, 9.93], [7.938, 4.043, 12.937], [9.562, 9.841, 6.297], [3.401, 4.733, 15.178], [8.583, 8.67, 5.689], [3.189, 5.754, 12.387], [1.813, 8.965, 15.641], [3.155, 3.699, 7.852], [9.185, 4.072, 5.592], [1.628, 6.089, 12.571], [1.731, 0.285, 9.625], [1.801, 1.85, 11.873], [7.623, 7.392, 9.39], [2.905, 9.26, 7.584], [3.553, 9.192, 10.397], [4.286, 0.736, 12.029], [2.386, 9.367, 9.221], [1.441, 1.63, 7.287], [7.373, 2.01, 5.771], [2.531, 6.176, 7.302], [7.741, 3.559, 6.223], [5.068, 5.57, 7.581], [2.299, 7.861, 5.361], [6.284, 1.317, 8.043], [2.569, 8.389, 14.327], [1.113, 2.749, 9.544], [9.219, 7.248, 9.703], [0.213, 6.575, 15.859], [10.24, 8.798, 11.61], [8.574, 0.166, 7.314], [6.953, 8.646, 11.879], [7.752, 3.458, 7.878], [4.037, 9.642, 11.906], [6.78, 2.653, 8.891], [4.732, 1.805, 13.151], [6.964, 3.288, 11.779], [7.122, 0.737, 6.786], [2.515, 6.272, 5.684], [0.587, 4.054, 7.307], [3.816, 3.149, 13.149], [5.417, 8.9, 12.35], [3.995, 5.548, 9.707], [2.121, 0.061, 5.383], [1.067, 1.28, 5.718], [9.528, 10.144, 12.188], [4.037, 5.784, 5.207], [10.129, 0.573, 5.384], [1.218, 8.251, 9.418], [3.575, 5.255, 8.136], [0.416, 9.106, 6.808], [6.822, 5.976, 9.563], [7.108, 8.424, 6.388], [5.504, 3.575, 9.213], [5.492, 5.781, 6.021], [1.964, 9.177, 6.258], [7.904, 9.947, 12.083], [9.698, 10.216, 13.828], [1.657, 3.068, 8.024], [7.347, 8.009, 7.947], [1.021, 1.417, 10.55], [7.496, 7.236, 12.448], [6.373, 9.893, 6.228], [2.982, 9.37, 13.116], [6.234, 2.194, 12.661], [0.1, 7.71, 10.474], [0.985, 2.749, 5.009], [1.237, 5.369, 5.136], [7.51, 2.632, 10.389], [6.233, 7.219, 5.755], [6.572, 4.59, 5.695], [0.334, 4.105, 5.706], [6.877, 8.486, 10.281], [9.701, 0.988, 16.983], [2.336, 8.213, 21.17], [0.573, 3.28, 22.985], [4.085, 7.1, 21.457], [5.83, 5.693, 20.971], [0.57, 1.536, 19.239], [4.286, 1.766, 19.371], [7.589, 0.473, 22.922], [6.148, 0.011, 18.815], [4.081, 3.284, 22.984], [0.579, 0.471, 22.928], [4.078, 1.849, 21.459], [1.952, 4.066, 17.699], [0.585, 7.097, 21.464], [0.462, 2.606, 17.185], [7.576, 3.282, 22.981], [5.382, 2.631, 17.007], [0.688, 6.681, 19.139], [1.027, 9.516, 18.573], [2.44, 1.508, 17.333], [9.327, 4.432, 22.558], [6.929, 4.394, 18.794], [3.406, 3.172, 16.625], [2.323, 0.436, 20.973], [9.784, 10.492, 18.75], [6.729, 0.219, 16.885], [1.336, 2.933, 13.461], [2.326, 4.432, 22.558], [2.697, 0.32, 18.873], [5.828, 2.964, 21.163], [0.848, 7.912, 17.059], [4.077, 5.723, 22.925], [0.574, 1.846, 21.456], [4.091, 8.532, 22.985], [8.788, 5.101, 19.038], [9.946, 3.777, 18.375], [5.83, 4.433, 22.552], [7.584, 8.532, 22.983], [5.835, 8.216, 21.162], [5.706, 6.102, 18.587], [10.034, 2.326, 13.512], [9.328, 5.692, 20.978], [2.439, 5.623, 18.898], [4.338, 4.385, 18.595], [9.338, 9.685, 22.554], [9.338, 8.214, 21.17], [7.704, 1.701, 15.013], [9.369, 8.918, 17.089], [4.288, 9.744, 18.607], [0.589, 8.529, 22.991], [1.593, 7.294, 13.661], [8.576, 10.291, 15.472], [6.221, 7.348, 15.354], [7.58, 1.848, 21.452], [5.837, 9.682, 22.554], [7.543, 6.907, 19.422], [2.564, 6.781, 17.236], [5.832, 0.44, 20.971], [7.576, 5.725, 22.93], [7.584, 7.099, 21.458], [4.081, 0.473, 22.927], [2.326, 2.96, 21.173], [9.333, 0.439, 20.967], [2.321, 5.688, 20.975], [7.236, 8.97, 14.907], [6.475, 7.838, 17.327], [4.047, 6.87, 19.387], [5.198, 5.965, 16.627], [0.579, 5.721, 22.935], [2.336, 9.682, 22.559], [7.059, 1.794, 19.261], [9.327, 2.967, 21.165], [8.735, 3.001, 14.361], [5.665, 3.023, 18.84], [9.28, 5.65, 15.87], [8.077, 7.979, 18.029], [1.677, 2.729, 15.435], [5.97, 4.59, 11.483], [8.724, 6.284, 17.448], [6.139, 1.508, 15.872], [3.98, 7.659, 14.936], [4.148, 4.866, 13.503], [0.877, 4.794, 13.164], [5.632, 5.728, 13.899], [4.83, 1.359, 14.708], [7.916, 9.514, 19.066], [7.886, 6.146, 14.887], [3.612, 6.264, 15.974], [10.086, 0.804, 11.138], [0.807, 6.469, 11.221], [9.415, 3.898, 15.715], [7.263, 5.728, 13.25]]}, "structure_after_r2SCAN": {"cell_angstrom": [10.5, 10.5, 28.0], "elements": "Si O Si O O O O O O Si O O Si O O O Si O O O Si O O O Si O O O O O Si O Si Si Si Si Si Si O O O O O Si Si O O O Si O O Si O Si Si O O Si O Si O O O O Si O O O O O Si O O O O Hf O O O O Hf O O Hf O Hf Hf O O O O O Hf O Hf O Hf O Hf Hf Hf O Hf O Hf O Hf O Hf O O Hf O O Hf O Hf O O O O O O Hf Hf Hf Hf O O O O Hf O O O O O O O O O Hf O O Al Al Al Al O O O Al O Al O O O O O Al O O O Al", "tags": "11010110011110111000000011111010111100011100100100101001100110111001000112222112122212121111211211121212221122211211221112111221122222221111221211111111111111111111", "positions_angstrom": [[5.545, 5.044, 9.893], [7.917, 4.038, 12.855], [9.562, 9.841, 6.297], [3.357, 4.706, 15.026], [8.583, 8.67, 5.689], [3.146, 5.718, 12.258], [1.763, 8.98, 15.5], [3.155, 3.699, 7.852], [9.185, 4.072, 5.592], [1.596, 6.073, 12.457], [1.754, 0.271, 9.584], [1.789, 1.762, 11.838], [7.593, 7.397, 9.387], [2.905, 9.26, 7.584], [3.552, 9.12, 10.337], [4.291, 0.727, 11.842], [2.378, 9.344, 9.192], [1.441, 1.63, 7.287], [7.373, 2.01, 5.771], [2.531, 6.176, 7.302], [7.741, 3.559, 6.223], [5.068, 5.57, 7.581], [2.299, 7.861, 5.361], [6.284, 1.317, 8.043], [2.524, 8.414, 14.191], [1.11, 2.741, 9.533], [9.185, 7.255, 9.677], [0.135, 6.623, 15.623], [10.244, 8.783, 11.557], [8.574, 0.166, 7.314], [6.925, 8.657, 11.832], [7.752, 3.458, 7.878], [4.026, 9.633, 11.821], [6.777, 2.65, 8.874], [4.69, 1.779, 12.996], [6.955, 3.277, 11.717], [7.122, 0.737, 6.786], [2.515, 6.272, 5.684], [0.587, 4.054, 7.307], [3.787, 3.126, 12.997], [5.394, 8.906, 12.331], [3.993, 5.551, 9.695], [2.121, 0.061, 5.383], [1.067, 1.28, 5.718], [9.524, 10.135, 12.101], [4.037, 5.784, 5.207], [10.129, 0.573, 5.384], [1.188, 8.254, 9.357], [3.575, 5.255, 8.136], [0.416, 9.106, 6.808], [6.82, 5.968, 9.538], [7.108, 8.424, 6.388], [5.5, 3.57, 9.19], [5.492, 5.781, 6.021], [1.964, 9.177, 6.258], [7.898, 9.947, 11.998], [9.705, 10.217, 13.731], [1.657, 3.068, 8.024], [7.347, 8.009, 7.947], [1.015, 1.385, 10.499], [7.46, 7.226, 12.347], [6.373, 9.893, 6.228], [2.943, 9.427, 13.012], [6.205, 2.182, 12.565], [0.079, 7.702, 10.411], [0.985, 2.749, 5.009], [1.237, 5.369, 5.136], [7.528, 2.623, 10.348], [6.233, 7.219, 5.755], [6.572, 4.59, 5.695], [0.334, 4.105, 5.706], [6.809, 8.5, 10.236], [9.634, 0.995, 16.814], [2.278, 8.215, 20.957], [0.515, 3.281, 22.772], [4.027, 7.101, 21.244], [5.772, 5.695, 20.758], [0.516, 1.535, 19.042], [4.238, 1.767, 19.156], [7.531, 0.474, 22.709], [6.09, -0.005, 18.614], [4.023, 3.285, 22.77], [0.521, 0.472, 22.715], [4.02, 1.85, 21.245], [1.892, 4.025, 17.581], [0.527, 7.098, 21.25], [0.407, 2.602, 17.025], [7.518, 3.284, 22.768], [5.345, 2.626, 16.809], [0.632, 6.695, 18.937], [0.971, 9.518, 18.379], [2.399, 1.486, 17.139], [9.269, 4.434, 22.345], [6.874, 4.393, 18.588], [3.359, 3.167, 16.499], [2.265, 0.438, 20.76], [9.723, 10.489, 18.563], [6.67, 0.206, 16.693], [1.285, 2.932, 13.35], [2.268, 4.433, 22.345], [2.642, 0.297, 18.664], [5.77, 2.966, 20.95], [0.784, 7.896, 16.88], [4.019, 5.725, 22.711], [0.516, 1.848, 21.243], [4.033, 8.533, 22.772], [8.728, 5.104, 18.836], [9.896, 3.792, 18.203], [5.772, 4.435, 22.339], [7.526, 8.534, 22.77], [5.777, 8.218, 20.948], [5.654, 6.099, 18.382], [9.988, 2.32, 13.365], [9.27, 5.694, 20.764], [2.375, 5.617, 18.7], [4.285, 4.373, 18.372], [9.28, 9.686, 22.341], [9.28, 8.216, 20.957], [7.661, 1.708, 14.857], [9.309, 8.922, 16.918], [4.232, 9.73, 18.402], [0.531, 8.531, 22.777], [1.579, 7.315, 13.498], [8.526, 10.294, 15.325], [6.15, 7.375, 15.166], [7.522, 1.85, 21.239], [5.779, 9.683, 22.34], [7.481, 6.911, 19.217], [2.482, 6.734, 17.023], [5.774, 0.441, 20.758], [7.518, 5.726, 22.717], [7.526, 7.101, 21.244], [4.023, 0.474, 22.714], [2.268, 2.962, 20.96], [9.275, 0.441, 20.754], [2.263, 5.69, 20.762], [7.202, 8.976, 14.721], [6.422, 7.845, 17.134], [3.989, 6.858, 19.175], [5.146, 5.969, 16.439], [0.521, 5.723, 22.722], [2.278, 9.684, 22.346], [7.005, 1.786, 19.053], [9.269, 2.968, 20.952], [8.709, 2.998, 14.237], [5.629, 3.015, 18.629], [9.227, 5.671, 15.681], [8.019, 7.98, 17.833], [1.615, 2.753, 15.302], [5.966, 4.587, 11.442], [8.698, 6.303, 17.264], [6.086, 1.494, 15.681], [3.927, 7.675, 14.78], [4.106, 4.83, 13.361], [0.829, 4.799, 13.071], [5.562, 5.724, 13.757], [4.775, 1.288, 14.535], [7.852, 9.509, 18.879], [7.804, 6.142, 14.749], [3.569, 6.256, 15.786], [10.061, 0.779, 11.028], [0.783, 6.434, 11.103], [9.383, 3.918, 15.564], [7.192, 5.71, 13.118]]}, "run_times": ["melt and quench of 2 cells with the learned potential PET-MAD, 64 runs (164 atoms): 2,243 to 5,578 s each on 4 vCPUs (AMD EPYC, Intel Xeon).", "r²SCAN relaxation, 128 runs (164 atoms): 92 to 671 s each on 16 vCPUs (AMD EPYC, Intel Xeon).", "HSE06 single point, 4 runs (164 atoms): 344 to 856 s each on 16 vCPUs (AMD EPYC, Intel Xeon)."]}